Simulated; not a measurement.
{"formula": "Cs2KGa3F12", "space_group": "R-3m", "property": "relaxed structure and formation energy", "method": {"name": "r²SCAN", "program": "dft", "known_error": "On oxides and halides in our tests, it missed measured formation enthalpies by 0.07 eV per atom and volumes by 1% on average. Its competing phases and elements may have used any of our builds. Put on one zero, their energies agreed within 0.13 meV per atom in nine of ten, but about one magnetic run in fifty ended in another state."}, "notes": ["A learned potential took the relaxation's first steps, and DFT finished it. No distortion of lower symmetry was looked for, except any that an order of spins or orbitals brings, so the crystal may be unstable against one.", "The hull is built from a list of measured and predicted phases of these elements, in the same method. Most of those were relaxed by a learned potential and then loosely by DFT, which in a few left the potential's cell as it was.", "A label such as F1 counts that element's sites, in the structure's order.", "The formation energy is relative to bcc Cs, bcc K, α-Ga and F₂ molecules.", "The gap of a halide in r²SCAN is typically 25 to 35% too narrow, by our tests."], "values": {"formation_energy_eV_per_atom": -3.038, "energy_above_hull_meV_per_atom": 0, "cohesive_energy_eV_per_atom": 4.22, "band_gap_eV": 6.65, "gap_is_direct": false, "least_direct_gap_eV": 6.68, "density_g_per_cm3": 4.23, "volume_Å3_per_atom": 16.18, "magnetic_order": "none", "dimensions_of_bonding": 3, "is_polar": false, "nearest_neighbours_Å": {"Ga–F": 1.82, "K–F": 2.64, "Cs–F": 2.96}, "neighbours": {"Cs": "15 F at 2.96 to 3.71 Å", "K": "6 F at 2.64 Å [KF₆ octahedron, angles 81 to 99°; 6 more F at 3.33 Å]", "Ga": "6 F (2 at 1.82 and 4 at 1.93 Å) [GaF₆ octahedron]", "F1": "2 Ga at 1.93 Å (145° apart) and 2 Cs at 3.29 and 3.51 Å", "F2": "1 Ga at 1.82 Å, 1 K at 2.64 Å and 3 Cs (1 at 2.96 and 2 at 3.71 Å)"}, "shortest_distances_of_other_pairs_Å": {"Ga–Ga": 3.69, "K–Ga": 3.75}, "lowest_mixture_of_other_formulas": [{"formula": "CsGaF4", "space_group": "Pmmn", "share_of_atoms": 0.667, "formation_energy_eV_per_atom": -3.028, "structure_is_by_analogy": true}, {"formula": "KGaF4", "space_group": "Pnma", "share_of_atoms": 0.333, "formation_energy_eV_per_atom": -3.027, "structure_is_from": "the Materials Project"}], "energy_above_that_mixture_meV_per_atom": -10}, "structure": {"cell": {"a": 7.381, "c": 18.525}, "sites": [["Cs", "6c", 0, 0, 0.385], ["K", "3a", 0, 0, 0], ["Ga", "9d", 0.5, 0, 0.5], ["F", "18h", 0.1266, 0.8734, 0.157], ["F", "18h", 0.1522, 0.8478, 0.7354]], "relaxed_in": "r²SCAN", "before_relaxation": {"source": "a calculated one from the Alexandria database", "space_group": "R-3m", "cell": {"a": 7.542, "c": 18.812}, "sites": [["Cs", "6c", 0, 0, 0.3823], ["K", "3a", 0, 0, 0], ["Ga", "9d", 0.5, 0, 0.5], ["F", "18h", 0.127, 0.873, 0.1582], ["F", "18h", 0.1543, 0.8457, 0.7356]]}}, "notes_on_the_results": {"notes": ["Through its 6 F, Ga shares corners with 4 Ga (Ga–F–Ga 145°). That count leaves out Cs and K.", "Another structure of this formula, one built by analogy with a form of Cs₂KMn₃F₁₂, in space group C2/c, lies 4 meV per atom below the crystal, which counts as a tie, and has nearly the same volume.", "The relaxed crystal is itself among the listed phases, one from Alexandria.", "No moments survive from a start with parallel spins.", "The band gap is indirect, from the zone-boundary point k = (0, 0, 1.5) to Γ. The least direct gap lies at Γ. Here k is in the reciprocal axes of the conventional cell."]}, "run_times": {"relaxation_and_ground_state": ["The learned potential PET-MAD, first guess at the structure, which DFT may not use (18 atoms): 17 s on 4 vCPUs (AMD EPYC).", "r²SCAN single point, 2 runs (18 atoms): 10 s (3×3×3 k-mesh, spin-polarised) and 20 s (5×5×5 k-mesh) on 4 vCPUs.", "r²SCAN relaxation (18 atoms, 3×3×3 k-mesh, 4 steps): 15 s on 4 vCPUs (Intel Xeon).", "r²SCAN single point with band energies, 2 runs (18 atoms, 3×3×3 k-mesh): 8 s (bands at 6 k-points) and 13 s (bands at 33 k-points) on 4 vCPUs (AMD EPYC).", "Together these used 5.5 vCPU-minutes."]}}